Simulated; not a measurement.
{"formula": "LiSbP4O12", "space_group": "C2/c", "property": "Mössbauer parameters", "of": {"nucleus": "121Sb"}, "method": {"name": "r²SCAN", "program": "dft", "known_error": "In our tests its isomer shifts missed 16 measured ones by 0.5 mm/s on average, and its quadrupole couplings missed 83 measured ones of various elements, three of them Sb's, by 10% in the median."}, "notes": ["The parameters are for atoms at rest. Velocities are for the γ ray of 37.13 keV. The coupling is eQVzz, for the ground level's tabulated quadrupole moment Q of −543 mb (Stone, IAEA, INDC(NDS)-0833, 2021).", "The isomer shift is against InSb, from the density at the nucleus by a straight line that is fitted to the measured shifts of 16 sites. In our tests that line put InSb itself at +0.47 mm/s, and not at zero. How well it ranks similar crystals hasn't been tested.", "Spin–orbit coupling is left out, which can move the gradients at and beside Sb. In our tests it moved some heavy elements' by next to nothing, and Bi's in Bi₂Se₃ by over half.", "The remaining notes are on the crystal's structure and ground state.", "The gap in r²SCAN is typically 20 to 30% too narrow, by our tests.", "With spin–orbit coupling a gap in r²SCAN is usually too narrow, so it needn't be nearer the real one than the gap without."], "values": {"sites": {"Sb": {"isomer_shift_mm_per_s": -11.6, "quadrupole_coupling_mm_per_s": 3.43, "Vzz_1e21_V_per_m2": -7.83, "asymmetry": 0.73, "Vzz_axis": "along b"}}}, "structure": {"cell": {"a": 16.297, "b": 7.003, "c": 9.765, "beta": 125.82}, "sites": [["Li", "4e", 0, 0.1887, 0.25], ["Sb", "4e", 0, 0.6666, 0.25], ["P", "8f", 0.1398, 0.0608, 0.6208], ["P", "8f", 0.1441, 0.3509, 0.1921], ["O", "8f", 0.0676, 0.4109, 0.2243], ["O", "8f", 0.067, 0.0245, 0.4371], ["O", "8f", 0.1259, 0.2242, 0.7024], ["O", "8f", 0.1229, 0.3982, 0.0252], ["O", "8f", 0.1537, 0.1275, 0.2263], ["O", "8f", 0.2497, 0.0739, 0.6559]], "relaxed_in": "r²SCAN", "starting_structure": "a calculated one from the Materials Project"}, "ground_state": {"method": "r²SCAN", "program": "dft", "energy_above_hull_meV_per_atom": 0, "magnetic_order": "none"}, "notes_on_the_results": {"notes": ["By Löwdin's projections, Sb's valence shell holds 1.88 s and 1.43 p electrons, of which the p orbital along the axis of Vzz holds 0.51 electrons, and the two across it 0.46 each on average. These counts move charge from anions to cations, so they compare only between sites with like neighbours, and to about 0.03 electron. In our tests an imbalance of under 0.2 electron followed the gradient poorly. In a few test crystals an s electron was worth about −19 mm/s of shift, and a p electron +1."]}, "run_times": {"this_property": ["r²SCAN single point with electric field gradients (36 atoms, 96 k-points): 24 s on 16 vCPUs (Intel Xeon).", "r²SCAN single point (36 atoms, 96 k-points): 36 s on 16 vCPUs (Intel Xeon).", "Together these used 16 vCPU-minutes."]}}